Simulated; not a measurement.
{"material": "amorphous SiO₂/largely crystalline HfO₂ with an oxide layer of Be, at 10.9×10¹⁴ cations/cm²", "family": "thinner and thicker dipole layers between amorphous silica and largely crystalline hafnia", "design": {"dopant": "Be", "codopant": null, "share": 50, "cations": 12}, "added_cations_1e14_per_cm2": {"Be": 10.88}, "method": "Learned potentials made this structure. NEP89 quenched the two films, and PET-MAD relaxed them, and then, with every mass set to 25 u, melted the middle of the stack at 5000 K, held it at 3200 K for 4.5 ps, cooled it to 1400 K in 9 ps and then to 100 K, and relaxed it. r²SCAN at 500 eV (PAW, Γ point, dipole correction) then relaxed it for up to 12 steps, towards 0.12 eV/Å. Atoms tagged 0 stayed where the potentials put them, and those tagged 2 moved as one body. The undoped stacks' and crystalline oxides' values were calculated beforehand in the DFT code, with the same PAW files. A threshold shift is the vacuum step of a blank, which is the same stack with a layer of HfO₂, less this stack's. The blank's layer has as many cations as this one. What HSE06 adds to the blank is taken from a blank with eight. No cell was tested for whether bonds still join the silica to the hafnia.", "check_against_measurements": "At this dose the method failed its check. With La, Al and Y, mean shifts from the blank were 0.37 V off, where predicting no shift gives 0.29, though the three came out in the measured order. From the stack with no layer, which wasn't the check's zero, they were 0.20 V off. The measured values were interpolated or scaled from other doses, and the other elements and quantities are unchecked at this one. No measured shift was compared for Be.", "limits": "There is no silicon channel, gate metal or fixed charge, and the layer was put at the interface by hand. The potentials have no explicit long-range electrostatics. PET-MAD's energies favour large dipoles more than r²SCAN's do, so it probably exaggerates differences between layers. The slab's free faces can set its gap. The melt's height is fixed by an assumed volume for each oxide, which the added thickness mostly repeats.", "note": "This is one small glass. Its step scatters from glass to glass by 0.6 to 1.2 V, depending on the layer, so only the mean of many is a prediction. A state's shares are as the DFT code divides it among the atoms, and another division would give other shares.", "zero_of_the_shifts": "The blank only adds HfO₂ to HfO₂, which should shift nothing, yet its vacuum step lies 0.41 ± 0.05 V from that of the stack with no layer, for an unknown cause. So the zero of these shifts is unsure by about that much, and those from the blank were mostly more negative than the measured ones. This layer's mean shift is negative from the blank and positive from the stack with no layer, so the calculation doesn't show which way it moves a threshold.", "threshold_shift_of_all_cells_V": {"mean": -0.054, "standard_error": 0.084, "cells": 128, "mean_from_the_stack_with_no_layer": 0.356}, "r2SCAN": {"vacuum_step_hafnia_less_silica_eV": -2.227, "slab_gap_eV": 3.679, "highest_filled_state_shares": {"O": 0.94, "Si": 0.01, "Hf": 0.01, "Be": 0.03}, "lowest_empty_state_shares": {"O": 0.39, "Si": 0.0, "Hf": 0.61, "Be": 0.0}, "threshold_shift_V": 0.424, "largest_force_left_eV_per_angstrom": 0.105, "dopants": {"Be": {"effective_coordination_number": 3.01, "oxygen_bond_angstrom": 1.551, "share_of_its_oxygens_on_Si": 0.45, "share_of_its_oxygens_on_Hf": 0.5}}, "Si_O_Si_bridges": 40, "oxygens_on_one_Si": 16, "O_O_bonds": 0}, "structure_from_the_learned_potentials": {"cell_angstrom": [10.5, 10.5, 28.0], "elements": "O O Si O O O O O O Si Si O Si Si Si O O O Si O O O Si O O O Si Si O O Si O O O Si O Si O O Si O O O O O Si O Si O Si Si O O Si Si Si O O O O O Si O O O O Si Si O O O O Hf Hf O Hf O O Hf O Hf O O Hf Hf O Hf O Hf O O O O O O Hf O O O O O Hf O Hf O O Hf Hf O O Hf O O O O O O O O O Hf O O O O Hf O O Hf Hf Hf O O Hf O Hf Hf O O O O O Hf O O Be O O O Be O Be O O O Be Be Be Be O Be O Be O Be Be O Be", "tags": "100001000111110101000100000111101001000111011101100111001001000100101010111212121111222121222211111122111121212122212122121122121111222222221122111111111111111111111111", "positions_angstrom": [[5.176, 4.128, 10.088], [2.27, 1.735, 8.327], [4.449, 5.534, 6.13], [8.019, 7.15, 5.137], [8.524, 3.012, 6.361], [0.224, 4.992, 10.426], [5.318, 6.712, 5.389], [0.569, 9.319, 8.577], [6.514, 10.289, 7.627], [2.743, 0.738, 9.53], [2.968, 7.315, 11.857], [5.862, 8.695, 9.689], [0.967, 3.48, 14.682], [0.811, 1.028, 11.679], [6.81, 8.898, 8.445], [0.093, 3.023, 13.335], [5.598, 1.404, 5.764], [8.338, 9.039, 9.057], [6.651, 0.181, 6.029], [6.735, 7.722, 7.335], [9.37, 0.597, 7.781], [5.69, 8.469, 15.598], [8.494, 4.187, 7.474], [1.124, 5.967, 8.252], [9.398, 8.479, 6.828], [2.342, 7.92, 7.106], [1.857, 1.486, 6.739], [10.017, 3.559, 10.15], [3.701, 1.825, 10.302], [6.646, 8.652, 12.305], [9.11, 3.604, 12.923], [7.057, 4.287, 8.174], [3.747, 3.607, 12.155], [2.818, 5.676, 6.036], [5.484, 4.293, 8.519], [1.114, 5.104, 14.36], [4.62, 2.615, 6.262], [8.17, 0.663, 5.592], [8.886, 5.684, 7.058], [5.453, 8.804, 11.259], [2.297, 8.575, 12.576], [4.614, 10.128, 11.564], [1.88, 10.378, 6.507], [4.489, 7.482, 11.406], [0.484, 2.372, 10.7], [1.568, 5.56, 9.755], [4.791, 5.529, 7.725], [3.759, 3.419, 10.531], [8.118, 1.353, 17.356], [1.972, 9.331, 7.741], [1.638, 6.504, 6.786], [8.842, 3.609, 11.318], [9.993, 0.511, 12.395], [2.29, 9.855, 13.604], [9.27, 1.555, 6.457], [6.573, 7.714, 5.715], [2.069, 6.836, 10.598], [0.367, 1.914, 6.18], [4.869, 4.063, 5.53], [7.804, 0.301, 13.627], [4.868, 2.918, 7.864], [9.285, 6.987, 6.176], [3.149, 9.836, 8.733], [7.794, 2.864, 13.573], [9.59, 3.572, 8.502], [6.321, 9.27, 5.242], [7.121, 2.641, 17.166], [9.541, 9.507, 8.084], [1.588, 0.205, 10.51], [3.066, 2.214, 5.942], [2.65, 4.348, 9.808], [0.346, 6.641, 5.784], [4.853, 4.374, 18.76], [8.256, 4.861, 18.677], [1.538, 2.66, 17.9], [3.015, 0.771, 21.326], [9.952, 0.909, 15.24], [8.265, 9.863, 20.847], [4.896, 9.878, 18.626], [6.514, 7.458, 22.86], [10.176, 1.922, 17.086], [7.976, 4.028, 16.717], [10.036, 5.864, 19.239], [6.994, 4.367, 14.884], [10.014, 6.018, 21.337], [3.011, 4.644, 22.811], [8.268, 3.354, 22.433], [8.236, 6.577, 17.559], [4.766, 8.606, 22.431], [6.67, 3.268, 18.617], [1.266, 7.135, 21.045], [4.763, 1.889, 21.04], [4.765, 7.137, 21.042], [3.013, 9.895, 22.794], [6.815, 8.855, 18.098], [8.283, 10.067, 18.662], [4.331, 0.054, 16.743], [9.829, 8.691, 18.976], [1.27, 9.49, 14.749], [10.061, 0.716, 19.093], [10.013, 7.457, 22.86], [3.015, 6.018, 21.337], [4.11, 2.781, 17.914], [1.04, 4.382, 18.766], [2.332, 2.708, 15.128], [6.484, 0.513, 19.264], [6.514, 6.021, 21.334], [2.965, 1.684, 16.81], [10.019, 2.204, 22.854], [4.803, 5.571, 17.158], [8.265, 8.608, 22.432], [3.022, 0.234, 19.118], [8.27, 4.613, 20.854], [1.269, 1.888, 21.035], [1.26, 9.86, 20.847], [6.427, 5.821, 19.192], [6.517, 9.9, 22.803], [1.635, 8.152, 17.902], [4.77, 9.861, 20.848], [10.02, 4.647, 22.811], [1.121, 9.852, 18.764], [3.015, 2.201, 22.86], [10.008, 6.896, 15.464], [10.414, 3.484, 15.892], [4.76, 4.611, 20.854], [4.764, 3.354, 22.435], [2.924, 6.884, 15.448], [6.515, 4.647, 22.805], [2.988, 6.715, 17.335], [6.224, 7.12, 17.206], [10.204, 7.26, 17.502], [4.439, 7.987, 18.12], [8.263, 7.137, 21.043], [10.017, 0.769, 21.327], [6.515, 2.207, 22.856], [1.265, 8.604, 22.432], [6.515, 0.772, 21.328], [3.017, 7.455, 22.863], [10.014, 9.898, 22.802], [8.266, 1.888, 21.04], [1.202, 0.404, 16.981], [3.006, 5.396, 19.141], [1.268, 3.353, 22.433], [1.265, 4.609, 20.852], [3.87, 10.084, 14.147], [4.111, 4.933, 12.942], [5.287, 4.351, 13.77], [6.159, 2.679, 15.883], [8.1, 8.331, 14.296], [9.343, 0.634, 13.806], [3.08, 6.071, 12.955], [10.12, 5.691, 14.592], [1.163, 5.692, 17.294], [6.751, 6.281, 15.319], [9.726, 3.419, 18.578], [6.752, 7.73, 14.702], [7.6, 9.336, 13.247], [2.308, 6.125, 14.35], [4.623, 0.325, 12.891], [9.677, 9.104, 16.482], [0.289, 10.138, 15.728], [8.91, 4.984, 13.82], [9.254, 8.217, 15.24], [5.439, 1.611, 13.208], [6.958, 1.512, 13.484], [4.848, 2.978, 13.126], [2.004, 0.802, 12.852], [4.655, 9.618, 15.481]]}, "structure_after_r2SCAN": {"cell_angstrom": [10.5, 10.5, 28.0], "elements": "O O Si O O O O O O Si Si O Si Si Si O O O Si O O O Si O O O Si Si O O Si O O O Si O Si O O Si O O O O O Si O Si O Si Si O O Si Si Si O O O O O Si O O O O Si Si O O O O Hf Hf O Hf O O Hf O Hf O O Hf Hf O Hf O Hf O O O O O O Hf O O O O O Hf O Hf O O Hf Hf O O Hf O O O O O O O O O Hf O O O O Hf O O Hf Hf Hf O O Hf O Hf Hf O O O O O Hf O O Be O O O Be O Be O O O Be Be Be Be O Be O Be O Be Be O Be", "tags": "100001000111110101000100000111101001000111011101100111001001000100101010111212121111222121222211111122111121212122212122121122121111222222221122111111111111111111111111", "positions_angstrom": [[5.118, 4.158, 10.085], [2.27, 1.735, 8.327], [4.449, 5.534, 6.13], [8.019, 7.15, 5.137], [8.524, 3.012, 6.361], [0.153, 5.038, 10.444], [5.318, 6.712, 5.389], [0.569, 9.319, 8.577], [6.514, 10.289, 7.627], [2.74, 0.743, 9.536], [2.762, 7.456, 11.834], [5.838, 8.699, 9.68], [0.626, 3.678, 14.603], [0.709, 1.09, 11.589], [6.81, 8.898, 8.445], [-0.221, 3.192, 13.261], [5.598, 1.404, 5.764], [8.333, 9.039, 9.059], [6.651, 0.181, 6.029], [6.735, 7.722, 7.335], [9.37, 0.597, 7.781], [5.398, 8.718, 15.483], [8.494, 4.187, 7.474], [1.124, 5.967, 8.252], [9.398, 8.479, 6.828], [2.342, 7.92, 7.106], [1.857, 1.486, 6.739], [9.932, 3.623, 10.133], [3.641, 1.893, 10.294], [6.337, 8.793, 12.349], [8.829, 3.805, 12.807], [7.057, 4.287, 8.174], [3.504, 3.729, 12.085], [2.818, 5.676, 6.036], [5.484, 4.293, 8.519], [0.803, 5.296, 14.265], [4.62, 2.615, 6.262], [8.17, 0.663, 5.592], [8.886, 5.684, 7.058], [5.251, 8.89, 11.179], [2.073, 8.715, 12.542], [4.388, 10.225, 11.378], [1.88, 10.378, 6.507], [4.276, 7.591, 11.358], [0.383, 2.442, 10.687], [1.489, 5.609, 9.762], [4.791, 5.529, 7.725], [3.667, 3.485, 10.478], [7.707, 1.59, 17.23], [1.972, 9.331, 7.741], [1.638, 6.504, 6.786], [8.67, 3.717, 11.196], [9.912, 0.536, 12.313], [2.113, 10.03, 13.536], [9.27, 1.555, 6.457], [6.573, 7.714, 5.715], [1.902, 6.929, 10.579], [0.367, 1.914, 6.18], [4.869, 4.063, 5.53], [7.621, 0.543, 13.356], [4.868, 2.918, 7.864], [9.285, 6.987, 6.176], [3.149, 9.836, 8.733], [7.486, 3.1, 13.433], [9.59, 3.572, 8.502], [6.321, 9.27, 5.242], [6.706, 2.881, 17.04], [9.541, 9.507, 8.084], [1.512, 0.256, 10.454], [3.066, 2.214, 5.942], [2.584, 4.418, 9.744], [0.346, 6.641, 5.784], [4.434, 4.637, 18.645], [7.832, 5.104, 18.556], [1.122, 2.895, 17.818], [2.559, 1.026, 21.211], [9.649, 1.123, 15.104], [7.808, 10.118, 20.732], [4.467, 10.108, 18.513], [6.057, 7.713, 22.745], [9.772, 2.151, 16.968], [7.602, 4.248, 16.6], [9.602, 6.112, 19.13], [6.7, 4.603, 14.753], [9.558, 6.274, 21.222], [2.554, 4.9, 22.696], [7.812, 3.609, 22.318], [7.822, 6.812, 17.428], [4.31, 8.861, 22.316], [6.25, 3.525, 18.483], [0.81, 7.39, 20.93], [4.307, 2.145, 20.925], [4.309, 7.392, 20.927], [2.556, 10.15, 22.679], [6.391, 9.098, 17.998], [7.826, 10.329, 18.578], [3.97, 0.288, 16.63], [9.364, 8.938, 18.841], [1.104, 9.772, 14.712], [9.613, 0.959, 18.985], [9.557, 7.712, 22.745], [2.559, 6.273, 21.222], [3.708, 3.02, 17.847], [0.609, 4.62, 18.655], [1.974, 2.904, 15.085], [6.033, 0.774, 19.151], [6.058, 6.276, 21.219], [2.574, 1.895, 16.772], [9.562, 2.46, 22.739], [4.402, 5.818, 17.037], [7.809, 8.864, 22.317], [2.584, 0.489, 18.984], [7.814, 4.868, 20.739], [0.813, 2.144, 20.92], [0.804, 10.116, 20.732], [6.006, 6.067, 19.088], [6.061, 10.156, 22.688], [1.224, 8.361, 17.868], [4.314, 10.117, 20.733], [9.563, 4.902, 22.696], [0.664, 10.078, 18.652], [2.558, 2.456, 22.745], [9.668, 7.09, 15.349], [10.042, 3.714, 15.788], [4.304, 4.866, 20.74], [4.308, 3.609, 22.32], [2.513, 7.153, 15.362], [6.059, 4.903, 22.69], [2.573, 6.956, 17.242], [5.83, 7.369, 17.047], [9.803, 7.484, 17.384], [4.03, 8.231, 17.985], [7.807, 7.393, 20.928], [9.56, 1.025, 21.212], [6.058, 2.462, 22.741], [0.809, 8.86, 22.316], [6.058, 1.027, 21.213], [2.561, 7.71, 22.748], [9.558, 10.154, 22.687], [7.81, 2.144, 20.925], [0.809, 0.645, 16.906], [2.578, 5.641, 19.03], [0.811, 3.609, 22.318], [0.809, 4.865, 20.737], [3.703, 10.24, 14.0], [3.826, 5.054, 12.869], [4.987, 4.5, 13.698], [5.772, 2.919, 15.744], [7.821, 8.612, 14.244], [9.152, 0.814, 13.635], [2.847, 6.221, 12.94], [9.812, 5.895, 14.472], [0.748, 5.918, 17.184], [6.402, 6.517, 15.149], [9.304, 3.669, 18.459], [6.447, 7.978, 14.542], [7.363, 9.564, 13.143], [2.0, 6.307, 14.275], [4.4, 0.469, 12.702], [9.448, 9.323, 16.341], [0.025, 10.381, 15.618], [8.626, 5.207, 13.666], [8.992, 8.446, 15.128], [5.208, 1.758, 13.027], [6.728, 1.721, 13.273], [4.589, 3.116, 13.065], [1.897, 0.977, 12.762], [4.384, 9.874, 15.377]]}, "run_times": ["melt and quench of 2 cells with the learned potential PET-MAD, 64 runs (168 atoms): 2,757 to 4,748 s each on 4 vCPUs (AMD EPYC, Intel Xeon).", "r²SCAN relaxation, 128 runs (168 atoms): 110 to 756 s each on 16 vCPUs (AMD EPYC, Intel Xeon).", "HSE06 single point, 4 runs (168 atoms): 396 to 638 s each on 16 vCPUs (AMD EPYC, Intel Xeon)."]}